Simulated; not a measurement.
{"formula": "Ag3VO4", "space_group": "C2/c", "property": "relaxed structure and ground state", "method": {"name": "vdW-DF-cx", "program": "VASP 6.6.1", "in_general": "The crystal is relaxed with density functional theory in VASP, a plane-wave PAW code, using vdW-DF-cx, a nonlocal van der Waals functional, with spin. DFT starts from a learned potential's guess (PET-MAD or PET-OMat) where that lies near the starting structure, and from the starting structure too where the guess goes far. A few collinear magnetic orders are tried wherever a moment survives, and the relaxation keeps the starting symmetry unless such an order lowers it. All this is at 0 K, for perfectly ordered crystals, without zero-point energy, spin–orbit coupling or a Hubbard U. VASP gives the energies, forces and stresses, and our own optimiser moves the atoms and the cell, with the stress corrected for the finite cutoff."}, "values": {"volume_Å3_per_atom": 14.09, "density_g_per_cm3": 6.46, "formation_energy_eV_per_atom": -1.134, "band_gap_eV": 0.82, "least_direct_gap_eV": 1.14, "magnetic_order": "none"}, "structure": {"cell": {"a": 9.8, "b": 5.031, "c": 10.087, "beta": 114.95}, "sites": [["Ag", "4a", 0, 0, 0], ["Ag", "8f", 0.2394, 0.4504, 0.0941], ["V", "4e", 0, 0.5522, 0.25], ["O", "8f", 0.0968, 0.3473, 0.3962], ["O", "8f", 0.1224, 0.2489, 0.7066]], "relaxed_in": "vdW-DF-cx", "starting_structure": "a measured one from the Crystallography Open Database", "before_relaxation": {"space_group": "C2/c", "cell": {"a": 10.177, "b": 4.979, "c": 10.215, "beta": 115.69}, "sites": [["Ag", "4a", 0, 0, 0], ["Ag", "8f", 0.2398, 0.4592, 0.0977], ["V", "4e", 0, 0.5362, 0.25], ["O", "8f", 0.0936, 0.3343, 0.3973], ["O", "8f", 0.1185, 0.2639, 0.7107]]}}, "measured": ["Measured at 100 K: a = 10.177 Å, b = 4.979 Å, c = 10.215 Å and β = 115.69° (Cloet et al., Chemistry of Materials, 2012; COD 4001677). The relaxed volume is 3.3% smaller. In the measured cell, the relaxed fractional coordinates put every atom within 0.11 Å of its measured place."], "notes_on_the_results": {"notes": ["Relaxed Ag₃VO₄: space group C2/c, 16 atoms in the primitive cell, 14.09 Å³ per atom, 6.46 g/cm³", "Neighbours: Ag1 has 4 O (2 at 2.29 and 2 at 2.43 Å) and 4 Ag (2 at 3.09 and 2 at 3.11 Å) [AgO₄ square, angles 81 to 99°]. Ag2 has 4 O (2 at 2.14 to 2.15 and 2 at 2.45 to 2.54 Å, the nearest two 179° apart), 3 Ag (1 at 2.84, 1 at 3.09 and 1 at 3.11 Å) and 1 V at 3.10 Å. V has 4 O (2 at 1.72 and 2 at 1.75 Å) [VO₄ tetrahedron]. O1 has 1 V at 1.72 Å and 3 Ag (1 at 2.15, 1 at 2.43 and 1 at 2.54 Å). O2 has 1 V at 1.75 Å and 3 Ag (1 at 2.14, 1 at 2.29 and 1 at 2.45 Å).", "Formation energy: −1.134 eV per atom, from fcc Ag (space group Fm-3m), bcc V (space group Im-3m) and O₂ molecules.", "Magnetism: no moments. No lower state came from starting with parallel or opposed spins.", "Band gap (vdW-DF-cx): 0.82 eV, indirect, from a point near k = (0, 0.58, 0) to a point near k = (0, 0.15, 0). The least direct gap is 1.14 eV, at a point near k = (0, 0.33, 0). Here k is in the reciprocal axes of the conventional cell."]}, "run_times": {"this_calculation": ["VASP, vdW-DF-cx single point, 6 runs (16 atoms): from 50 s (50 k-points, light settings) to 2.5 min (120 k-points) on 32 vCPUs (AMD EPYC), summing to 9.8 min.", "The learned potential PET-OMat, finite-difference Hessian to precondition DFT's relaxation, 2 runs (16 atoms): 9 to 11 s each on 4 vCPUs (AMD EPYC).", "VASP, vdW-DF-cx relaxation, 2 runs (16 atoms): 3.1 min (50 k-points, 3 steps) and 5.0 min (25 k-points, 8 steps) on 32 vCPUs.", "VASP, vdW-DF-cx single point with band energies (16 atoms, 108 k-points, bands at 200 k-points): 6.2 min on 32 vCPUs (AMD EPYC).", "Together these used 13 vCPU-hours."]}}